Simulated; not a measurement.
{"material": "amorphous Hf₀.₉Y₀.₁O₁.₉₅ on 4H-SiC", "family": "amorphous insulators on GaN and silicon carbide", "design": {"channel": "4H-SiC", "host": "Hf", "guest": "Y", "share": 0.1, "nitrogen": 0}, "what": "one cell of amorphous Hf₀.₉Y₀.₁O₁.₉₅", "formula": "Hf32Y4O70", "method": "Quenched from the melt with the learned potential PET-MAD, which also gave the vibrations, and relaxed with its cell in r²SCAN (our DFT code). The gap with vibrations is from one snapshot, so its difference from the gap at rest is noisy. A gap is at Γ. It passes over one filled level for every 20 anions, and up to as many empty ones that are spread over fewer than ten atoms. The optical permittivity is from r²SCAN in VASP.", "check_against_measurements": {"summary": "Barriers for holes were compared with 18 photoemission values from three groups, mostly of simple oxides on GaN. A change of insulator within one group's values was 0.63 eV off, against 1.03 eV for predicting no change, but among the metal oxides alone it was hardly better than predicting no change. Barriers for electrons failed the same check (1.6 eV off, no better than no change), and oxynitrides, the interface's own dipole and the other properties are unchecked.", "properties": {"barrier for holes": {"bar": "missed, with an error in a change of 0.63 eV, where 0.5 was allowed and predicting no change gives 1.03", "least_change_taken_as_resolved": "0.65 eV"}}, "failed": {"barrier for electrons": "an error in a change of 1.63 eV, against a bar of 0.50 and 1.60 for predicting no change"}}, "known_limit": "Against 12 measured cases on GaN and SiC, ten of this method's conduction edges were within about 0.8 eV, as often high as low. MgO's was about 3 eV too low, and that of an oxide of Al and Ti 1.5 eV too high. So a change in the barrier for electrons between insulators was no better than predicting none.", "caveats": ["By our own rule, a cell is partly crystallised if its cations' strongest Bragg peak is over half a perfect crystal's. Glassy ones have 0.15 to 0.4 of it, and some lie between.", "The hybrid's gaps of these glasses can miss those of real films by about 2 eV either way. Silica's is 9.9 eV against a measured 8.9 (Afanas'ev and Stesmans, 2000), and MgO's barriers on GaN are 2.3 eV for holes and 0.1 for electrons, against a measured 1.2 and 2.8 (Supardan and colleagues, 2019)."], "quench_ps": 13.8, "partly_crystallised": false, "density_g_cm3": 8.332, "optical_permittivity_zz": 3.951, "gap_ev": {"r2scan": 4.559, "hse06": 5.636, "dielectric_dependent_pbe0": 6.42, "dielectric_dependent_pbe0_with_vibrations": 6.228}, "cations": {"Hf": {"anions_around": 6.25, "median_bond_angstrom": 2.108}, "Y": {"anions_around": 7.25, "median_bond_angstrom": 2.301}}, "largest_force_left_ev_angstrom": 0.036, "structure_from_learned_potential": {"lattice_angstrom": [[11.3, 0.0, 0.0], [0.0, 11.3, 0.0], [0.0, 0.0, 11.3]], "sites_fractional": [["O", 0.6788, 0.9626, 0.1281], ["Y", 0.6226, 0.0797, 0.9625], ["O", 0.1694, 0.4604, 0.7945], ["O", 0.5165, 0.5615, 0.8279], ["Hf", 0.8188, 0.6389, 0.7838], ["Hf", 0.072, 0.4836, 0.2157], ["Hf", 0.9909, 0.542, 0.4922], ["Hf", 0.1108, 0.5797, 0.9355], ["Hf", 0.1735, 0.0536, 0.6733], ["Hf", 0.5122, 0.8495, 0.454], ["O", 0.462, 0.0476, 0.081], ["O", 0.1478, 0.4366, 0.5354], ["O", 0.7286, 0.54, 0.2274], ["O", 0.2325, 0.1528, 0.535], ["O", 0.8093, 0.1058, 0.9857], ["O", 0.7233, 0.4261, 0.015], ["O", 0.1643, 0.4361, 0.0227], ["Hf", 0.4926, 0.9343, 0.7129], ["O", 0.5006, 0.0976, 0.6121], ["O", 0.1079, 0.9073, 0.7682], ["O", 0.9595, 0.9083, 0.0943], ["O", 0.5414, 0.014, 0.3634], ["O", 0.837, 0.72, 0.1623], ["Hf", 0.959, 0.9778, 0.4305], ["O", 0.1467, 0.3232, 0.2551], ["O", 0.6757, 0.2745, 0.6395], ["O", 0.5055, 0.3254, 0.1051], ["O", 0.2491, 0.5424, 0.2164], ["O", 0.4755, 0.7693, 0.6096], ["O", 0.6809, 0.7384, 0.7075], ["O", 0.9546, 0.1784, 0.147], ["O", 0.163, 0.6857, 0.778], ["Hf", 0.5483, 0.4103, 0.9612], ["Hf", 0.5223, 0.9327, 0.1971], ["Hf", 0.1411, 0.2845, 0.4323], ["O", 0.4683, 0.5633, 0.0507], ["O", 0.0112, 0.6171, 0.3273], ["O", 0.825, 0.0702, 0.3366], ["O", 0.2247, 0.1611, 0.8234], ["Hf", 0.8494, 0.0286, 0.1414], ["O", 0.0724, 0.9454, 0.3033], ["Hf", 0.8946, 0.2488, 0.3019], ["O", 0.3176, 0.9529, 0.7379], ["O", 0.1943, 0.7821, 0.227], ["O", 0.6236, 0.2625, 0.8804], ["O", 0.1275, 0.6708, 0.5426], ["O", 0.4068, 0.3427, 0.8607], ["Hf", 0.7413, 0.4209, 0.5519], ["Hf", 0.3282, 0.0831, 0.9639], ["O", 0.0321, 0.1532, 0.6755], ["Y", 0.6272, 0.3756, 0.2526], ["Hf", 0.8299, 0.5705, 0.0695], ["Hf", 0.5394, 0.6931, 0.9542], ["O", 0.1176, 0.9296, 0.5312], ["O", 0.4602, 0.4611, 0.3078], ["Hf", 0.2398, 0.9098, 0.3637], ["Hf", 0.8851, 0.2329, 0.7038], ["O", 0.5312, 0.2526, 0.4195], ["Hf", 0.2552, 0.8287, 0.8569], ["O", 0.3792, 0.5526, 0.5945], ["O", 0.2773, 0.2301, 0.0421], ["Hf", 0.7702, 0.9074, 0.6898], ["Y", 0.6733, 0.1252, 0.4853], ["O", 0.9077, 0.3792, 0.6025], ["O", 0.6359, 0.9263, 0.5662], ["O", 0.7155, 0.6608, 0.9492], ["Hf", 0.2164, 0.5568, 0.6497], ["Hf", 0.7734, 0.6845, 0.3256], ["O", 0.2491, 0.6924, 0.9938], ["O", 0.478, 0.7893, 0.0959], ["Hf", 0.328, 0.6891, 0.1586], ["O", 0.0096, 0.163, 0.4183], ["O", 0.8911, 0.8062, 0.7813], ["Hf", 0.4345, 0.4118, 0.4751], ["Hf", 0.034, 0.7913, 0.6547], ["O", 0.8041, 0.0803, 0.6397], ["Hf", 0.2364, 0.3238, 0.8921], ["Hf", 0.554, 0.6126, 0.6641], ["Hf", 0.3925, 0.1289, 0.4481], ["O", 0.7459, 0.2391, 0.1804], ["O", 0.5846, 0.5061, 0.5168], ["O", 0.7568, 0.3075, 0.4069], ["O", 0.3624, 0.9457, 0.4995], ["Hf", 0.0093, 0.7873, 0.208], ["O", 0.3167, 0.2954, 0.3892], ["O", 0.2406, 0.9385, 0.9882], ["Hf", 0.5151, 0.236, 0.7314], ["O", 0.8992, 0.8708, 0.5649], ["O", 0.8136, 0.5704, 0.4633], ["O", 0.9865, 0.3972, 0.3729], ["O", 0.4412, 0.8041, 0.848], ["Hf", 0.8461, 0.2817, 0.0263], ["O", 0.6264, 0.7746, 0.3405], ["O", 0.306, 0.0571, 0.3061], ["O", 0.4083, 0.3163, 0.6229], ["O", 0.0322, 0.6271, 0.0969], ["O", 0.8913, 0.8275, 0.3441], ["O", 0.9112, 0.2906, 0.8633], ["O", 0.7144, 0.5152, 0.7059], ["Y", 0.3301, 0.3608, 0.1935], ["O", 0.9316, 0.5667, 0.9064], ["O", 0.9255, 0.4159, 0.1304], ["O", 0.4634, 0.0915, 0.8407], ["O", 0.6446, 0.9562, 0.8115], ["O", 0.9471, 0.6223, 0.6556], ["O", 0.3966, 0.8157, 0.3071]]}, "structure_after_r2scan": {"lattice_angstrom": [[11.517, -0.001, 0.187], [-0.001, 11.117, 0.038], [0.187, 0.038, 11.191]], "sites_fractional": [["O", 0.6798, 0.9584, 0.1268], ["Y", 0.6249, 0.0821, 0.9645], ["O", 0.1754, 0.4594, 0.7944], ["O", 0.5172, 0.559, 0.8273], ["Hf", 0.8189, 0.635, 0.7859], ["Hf", 0.0742, 0.4836, 0.2123], ["Hf", 0.991, 0.5469, 0.4917], ["Hf", 0.1083, 0.5803, 0.9343], ["Hf", 0.1732, 0.0554, 0.6821], ["Hf", 0.503, 0.8505, 0.4551], ["O", 0.4642, 0.0412, 0.0832], ["O", 0.142, 0.4379, 0.5365], ["O", 0.7248, 0.5437, 0.2327], ["O", 0.2307, 0.1564, 0.5396], ["O", 0.8099, 0.1037, 0.983], ["O", 0.7202, 0.4202, 0.0244], ["O", 0.1564, 0.4343, 0.0242], ["Hf", 0.4952, 0.9343, 0.7187], ["O", 0.4996, 0.0949, 0.6092], ["O", 0.109, 0.9077, 0.7795], ["O", 0.964, 0.912, 0.095], ["O", 0.5347, 0.0157, 0.363], ["O", 0.8415, 0.7198, 0.1638], ["Hf", 0.9515, 0.9804, 0.4397], ["O", 0.1497, 0.3209, 0.2552], ["O", 0.6777, 0.267, 0.6316], ["O", 0.5073, 0.3145, 0.103], ["O", 0.248, 0.5413, 0.218], ["O", 0.4762, 0.7692, 0.6146], ["O", 0.6804, 0.7364, 0.7089], ["O", 0.9552, 0.1778, 0.1411], ["O", 0.1623, 0.6869, 0.7773], ["Hf", 0.551, 0.4053, 0.9597], ["Hf", 0.5267, 0.925, 0.1991], ["Hf", 0.1401, 0.2846, 0.4333], ["O", 0.4667, 0.5562, 0.0503], ["O", 0.0163, 0.6234, 0.3267], ["O", 0.8275, 0.0735, 0.3354], ["O", 0.2283, 0.1612, 0.8296], ["Hf", 0.8467, 0.0267, 0.142], ["O", 0.0704, 0.9428, 0.3148], ["Hf", 0.8991, 0.2519, 0.2985], ["O", 0.3202, 0.954, 0.7401], ["O", 0.1949, 0.7881, 0.2254], ["O", 0.6257, 0.2621, 0.8722], ["O", 0.1271, 0.6761, 0.5417], ["O", 0.411, 0.3412, 0.8609], ["Hf", 0.7418, 0.4225, 0.5466], ["Hf", 0.3332, 0.0818, 0.9714], ["O", 0.0338, 0.157, 0.6859], ["Y", 0.6288, 0.3715, 0.2453], ["Hf", 0.8265, 0.5691, 0.0732], ["Hf", 0.5392, 0.6894, 0.9551], ["O", 0.1104, 0.9351, 0.5431], ["O", 0.4641, 0.4667, 0.3019], ["Hf", 0.2362, 0.9127, 0.367], ["Hf", 0.8838, 0.2302, 0.6944], ["O", 0.5314, 0.2552, 0.4109], ["Hf", 0.2561, 0.8284, 0.8597], ["O", 0.3768, 0.5545, 0.5911], ["O", 0.282, 0.2323, 0.0469], ["Hf", 0.7682, 0.9019, 0.68], ["Y", 0.6716, 0.1244, 0.4744], ["O", 0.9045, 0.3782, 0.5947], ["O", 0.6352, 0.923, 0.5612], ["O", 0.7122, 0.6554, 0.953], ["Hf", 0.2144, 0.558, 0.6453], ["Hf", 0.7675, 0.6918, 0.3264], ["O", 0.2506, 0.6868, 0.9919], ["O", 0.4776, 0.7844, 0.0978], ["Hf", 0.3245, 0.6906, 0.1594], ["O", 0.0067, 0.1664, 0.4203], ["O", 0.8849, 0.8069, 0.7824], ["Hf", 0.4366, 0.4178, 0.4706], ["Hf", 0.0351, 0.7935, 0.6619], ["O", 0.8208, 0.0712, 0.6083], ["Hf", 0.2422, 0.3249, 0.8955], ["Hf", 0.5563, 0.6119, 0.6637], ["Hf", 0.3913, 0.1333, 0.4516], ["O", 0.747, 0.2286, 0.1777], ["O", 0.5869, 0.5073, 0.5146], ["O", 0.7578, 0.3123, 0.3986], ["O", 0.3556, 0.9455, 0.5016], ["Hf", 0.011, 0.7912, 0.2115], ["O", 0.3166, 0.303, 0.3931], ["O", 0.2442, 0.9366, 0.9945], ["Hf", 0.517, 0.2341, 0.728], ["O", 0.9004, 0.8512, 0.5617], ["O", 0.8162, 0.5786, 0.465], ["O", 0.9899, 0.4004, 0.3715], ["O", 0.4434, 0.806, 0.8536], ["Hf", 0.8482, 0.2795, 0.0245], ["O", 0.6194, 0.7814, 0.3332], ["O", 0.3006, 0.0642, 0.3114], ["O", 0.4135, 0.3136, 0.6184], ["O", 0.037, 0.6314, 0.0964], ["O", 0.8801, 0.8387, 0.339], ["O", 0.895, 0.2953, 0.8532], ["O", 0.7143, 0.513, 0.7048], ["Y", 0.3341, 0.3604, 0.1963], ["O", 0.9301, 0.5671, 0.9101], ["O", 0.9227, 0.4149, 0.1362], ["O", 0.4661, 0.0896, 0.8435], ["O", 0.65, 0.9654, 0.8049], ["O", 0.9518, 0.617, 0.6623], ["O", 0.3915, 0.8134, 0.3112]]}, "run_times": ["r²SCAN and HSE06 on the channel's crystal in our DFT code (8 atoms): 8 s on 16 vCPUs (Intel Xeon).", "melt, quench and vibrations of the glass with PET-MAD, 6 runs (106 atoms): 2,317 to 2,906 s each on 4 vCPUs (AMD EPYC).", "r²SCAN relaxation of the glass in our DFT code, 6 runs (106 atoms): 122 to 735 s each on 16 vCPUs (AMD EPYC, Intel Xeon).", "levels of the glass in our DFT code, once with HSE06 and twice with dielectric-dependent PBE0, 6 runs (106 atoms): 489 to 1,132 s each on 16 vCPUs (AMD EPYC, Intel Xeon).", "melt and quench of the insulator on the channel with PET-MAD, 10 runs (286 atoms): 1,287 to 5,938 s each on 16 vCPUs (AMD EPYC).", "r²SCAN relaxation of the stack in our DFT code, 10 runs (382 atoms): 294 to 981 s each on 16 vCPUs (AMD EPYC, Intel Xeon)."]}